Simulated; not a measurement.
{"formula": "NiPt", "space_group": "Pmc2_1", "property": "band gap", "method": {"name": "HSE06, without phonons or spin–orbit coupling", "program": "dft", "known_error": "In our tests HSE06 closed several narrow gaps, of up to 0.3 eV, and an optical one of 0.75 eV. A zero can also be false where the real crystal has a lower symmetry."}, "notes": ["The remaining notes are on the crystal's structure and ground state.", "r²SCAN can give a metal moments that are too large, or that the real one lacks, and can choose the wrong order."], "caution": "The crystal's structure or ground state is in some doubt; see the notes after the results.", "structure": {"cell": {"a": 3.774, "b": 7.939, "c": 5.287}, "sites": [["Ni", "2a", 0, 0.0064, 0], ["Ni", "2a", 0, 0.3253, 0.0188], ["Ni", "2b", 0.5, 0.1617, 0.7645], ["Pt", "2a", 0, 0.3185, 0.5274], ["Pt", "2b", 0.5, 0.1535, 0.2519], ["Pt", "2b", 0.5, 0.4924, 0.7814]], "relaxed_in": "r²SCAN", "starting_structure": "a calculated one from the Alexandria database"}, "values": {"band_gap_eV": 0.0}, "measured": ["Measured on Pt0.5Ni0.5 (alloy, disordered fcc, Fm-3m): band gap 0 eV (a metal, no gap)."], "ground_state": {"method": "r²SCAN", "program": "dft", "energy_above_hull_meV_per_atom": 39, "band_gap_eV": 0.0, "band_gap_with_spin_orbit_eV": 0.0, "magnetic_order": "ferromagnetic"}, "notes_on_the_results": {"notes": ["Neither spin has a gap at the Fermi level in HSE06.", "HSE06's result is from a start with a U on the d or f orbitals (but none in the result), which ends 6 meV per atom below the usual start, with no atom moved.", "The remaining notes are on the crystal's structure and ground state.", "The crystal lies 39 meV per atom above another structure of this formula, one from the Materials Project in space group P4/mmm."]}, "run_times": {"this_property": ["HSE06 single point with band energies, 2 runs (12 atoms, 108 k-points, bands at 13 k-points, spin-polarised): 2.8 to 3.2 min each on 16 vCPUs (AMD EPYC).", "HSE06 single point (12 atoms, 108 k-points, spin-polarised): 2.2 min on 16 vCPUs (AMD EPYC).", "Together these used 2.2 vCPU-hours."]}}